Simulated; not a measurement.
{"fragment": "TiBr4", "formula": "TiBr4", "covered_by": "H*, 24 in the cell, or 17.1 a nm²", "face": "Al₃Ti(110)", "about": "Part of a network of reactions for the thermal atomic layer deposition of Al3Ti on itself. The slab was cut from the crystal at rev-vdW-DF2's lattice (a = 3.833, c = 8.610 Å), and is 8.1 Å thick, with its lowest 57% of atoms held and Al outermost. In rev-vdW-DF2 it had the lowest surface energy of 23 endings of 9 low-index faces that aren't polar, each in its smallest cell, at chemical potentials midway between those of the film's equilibria with its two neighbouring solids. In rev-vdW-DF2's tests of this slab with Cl, CO and an adatom, a finer k-mesh than the energies' moved an energy of adsorption by up to 0.03 eV (1.9%), a wider cell (where the site was the same) by 0.007 eV (0.5%), and more held layers by 0.07 eV (4.5%), where the percentages are of those energies' mean size.", "method": "Plane-wave PAW DFT in our DFT code. rev-vdW-DF2 made the structures and vibrations, from starts that learned potentials proposed, and r²SCAN+rVV10, optB88-vdW and RPBE are single points on those structures. optB88-vdW is close kin to rev-vdW-DF2, so their agreement shows little. RPBE has no dispersion, so it binds large fragments too weakly, to the slab and to each other. A star marks what is adsorbed. Energies are electronic, with no zero-point energy unless they say so. PET-MAD ran with D3 dispersion. The slab is Al66Ti18, with its lowest 48 atoms held, in a cell of 1.40 nm² by 27.5 Å, with a dipole correction. Its k-mesh is 2×2 shifted for structures and 3×3 shifted for energies, which are extrapolated from a Gaussian smearing of 0.2 eV. Each energy had a search for lower electronic states. rev-vdW-DF2's also tested for a magnet, and the other methods have spin only where it found one. In a bond or a structure the slab's atoms are marked (s) and the layer's (l), and z is from the slab's highest atom under the layer alone. Atoms count as bonded within 1.22 times the sum of their covalent radii plus 0.1 Å, and hollows of different stacking aren't told apart. Wavenumbers are with the slab held still, so by the reduced mass the stretch of a bond to one of its atoms is too low, by up to about half where that atom is much the lighter. The layer is held still too, so the stretch of a heavy atom's bond to one of its light atoms can be several times too low. The layer's copies are spectators, and whatever the equation names is added to them. Every structure has that same count, which stay whole on the slab but are arranged anew, and its energy is taken against the layer alone, as its own search arranged it, which needn't be the lowest way. What is added can squeeze the spectators into the rest of a small cell, which can cost more than on a wide face at this coverage. Only a metal atom that is added, bare or in a complex, may bond to spectators, and not if one of its ligands is their like. Any other bond to one counts as another species, and so as another step. Whether such a layer would form, or last at a process's temperature, isn't tested here.", "the_layer_alone_in_rev-vdW-DF2": {"copies_by_their_bonds": {"H to 2 Al": 11, "H to 1 Al and 1 Ti": 8, "H to 2 Al and 1 Ti": 5}}, "known_errors": ["Against 9 binding energies of H, O and small molecules on Ru, Rh and Ir, derived from measurements, the mean absolute error was 0.33 eV (29% of the mean size) in rev-vdW-DF2, 0.49 (43%) in r²SCAN+rVV10, 0.33 (29%) in optB88-vdW and 0.29 (25%) in RPBE. In rev-vdW-DF2, all of them were too strong. RPBE's error is mostly that of NH₃ and two alkanes, which it binds too weakly or not at all. In rev-vdW-DF2, 7 differences between them of over 0.2 eV (0.61 on average) were 25% off, and 100% had the right sign. So rev-vdW-DF2 missed our pass mark (0.2 eV and 25%, with differences under 50% off and 85% right in sign). Trends between faces are barely tested. No measured case had a halogen, a precursor or a large ligand, or was on Mo or a compound.", "In all 26 whole reactions that were checked against tabulated enthalpies (of metal halides, carbonyls and RuO₄), all four methods put the way from the gaseous precursor to the film too far uphill, by a mean 1.6 to 1.9 eV a molecule (47% to 57% of the mean size). Their spread doesn't show this error, and how it's shared among the steps is unknown.", "That check is of clean faces. Among spectators only two values were checked, water's binding among O on Ru and CO's barrier to burning among O on Rh (with 0.44 of a layer, against the measured 0.5), and the mean absolute error was 0.18 eV (20% of the mean size) in rev-vdW-DF2, 0.33 (37%) in r²SCAN+rVV10, 0.18 (21%) in optB88-vdW and 0.27 (30%) in RPBE. These are too few for a pass.", "A lower arrangement may exist. A fragment that is no step's reactant has seldom had such a start.", "Of 161 random states and tops on covered faces, a search twice as long from another seed found one lower by over 0.1 eV for 29 (18%), by 1.12 eV at most, and only a higher one for 25. It found one for 1 of the 2 that had none.", "In 14 random cases with no spin in the narrower cells, VASP's r²SCAN+rVV10 gave the saddles' heights over their two ends within 0.008 eV of this program's on average (1.0% of their mean size), and 0.04 eV at worst."], "search": "The learned potential PET-MAD relaxed 56 starts, and then 120 changes to the lowest. The starts brought the free molecule down onto the layer or into a hole in it, or took its poses from the clean face, so a lower form may lie behind a barrier. Some were set aside, as it broke up (4 starts). Another learned potential relaxed the lowest again. DFT relaxed 7 of the proposed structures.", "reaction": "TiBr4(g) → TiBr4*", "its_energy_eV": {"covered": {"rev-vdW-DF2": -1.32, "r²SCAN+rVV10": -1.64, "optB88-vdW": -1.45, "RPBE": -0.24, "range": "1.40 eV, 120% of their mean size (0.32 eV without RPBE)", "signs": "agree"}, "clean": {"rev-vdW-DF2": -2.3, "r²SCAN+rVV10": -2.47, "optB88-vdW": -2.31, "RPBE": -1.0}}, "rise_from_the_clean_face_eV": {"rev-vdW-DF2": 0.98, "r²SCAN+rVV10": 0.83, "optB88-vdW": 0.86, "RPBE": 0.77, "range": "0.21 eV, 24% of their mean size (0.15 eV without RPBE)", "signs": "agree"}, "entrance": "PET-MAD pressed the molecule through the layer onto the slab and lifted it off in several ways, and DFT relaxed only the highest point of the lowest one or two, with the height of its centre held and springs that keep its bonds from stretching far, which can raise it. A point whose layer then moved by over 0.8 Å is passed over, so the easiest way in may be lower. It lay 3.4 Å from the slab, and at -0.48 eV against the free molecule in rev-vdW-DF2. So no clear barrier over the gas was seen, but the potential may hide one further in.", "in_rev-vdW-DF2": {"bonded": "Br to 1 Al (×2); Ti to a spectator's H", "bonded_on_the_clean_face": "Ti to 4 Al and 1 Ti; Br to 1 Al (×4)", "bonds_to_the_slab_Å": {"Br2–Al(s)": [2.58], "Br5–Al(s)": [2.56]}, "own_bonds_Å": {"Ti1–Br2": 2.56, "Ti1–Br3": 2.37, "Ti1–Br4": 2.36, "Ti1–Br5": 2.59}, "bader_charge_e": "not given, as its basins were doubtful", "work_function_eV": {"the_layer_alone": 4.11, "with_it": 4.77}, "moment_of_the_cell_μB": 0.53, "to_the_nearest_spectators_Å": ["Ti1–H(l) 1.77", "Br2–H(l) 2.88", "Br5–H(l) 2.93"], "structure_Å": "Ti1 0.00 0.00 3.03; Br2 2.27 -1.04 2.46; Br3 -0.26 -1.19 5.06; Br4 0.47 2.28 3.39; Br5 -2.52 -0.03 2.43; Al(s) 2.77 -0.48 -0.02; Al(s) -2.86 -0.23 -0.10; H(l) -0.09 -0.56 1.35; H(l) 4.18 0.32 0.78; H(l) -1.53 -1.44 0.06"}, "notes": ["TiBr4* is bound differently on the clean face (Ti to 4 Al and 1 Ti; Br to 1 Al (×4)), so the two faces' values are of unlike states."], "doubts": ["Some of these results are doubtful; see the notes after them."], "notes_on_the_results": {"doubts": ["TiBr4* on the clean face has a moment in r²SCAN+rVV10 that differs from rev-vdW-DF2's by over 2 μB, so that energy may include the slab's own magnetism.", "TiBr4* on the clean face had the program's warning on its electronic state: unconfirmed state."]}, "run_times": ["a search for a fragment's layers with the learned potential PET-MAD (117 atoms): 3,284 s on 16 vCPUs (AMD EPYC).", "anneals by molecular dynamics, and relaxations with a learned potential, and not DFT (108 atoms): 107 s on one shared H100.", "relaxations with a learned potential, and not DFT, 2 runs (108 to 113 atoms): 2 to 3 s each on one shared H100.", "rev-vdW-DF2 relaxation of a slab in our DFT code, 12 runs (108 to 113 atoms): 65 to 751 s each on 16 vCPUs (AMD EPYC, Intel Xeon).", "rev-vdW-DF2 single point on a slab in our DFT code, with a search for lower electronic states, 3 runs (108 atoms): 59 to 300 s each on 16 vCPUs (AMD EPYC, Intel Xeon).", "a search for a fragment's poses with the learned potential PET-MAD (89 atoms): 945 s on 16 vCPUs (Intel Xeon).", "a search for a fragment's poses among spectators with the learned potential PET-MAD (113 atoms): 1,156 s on 16 vCPUs (AMD EPYC).", "r²SCAN+rVV10 single point on a slab in our DFT code, with a search for lower electronic states (108 atoms): 124 s on 16 vCPUs (AMD EPYC).", "optB88-vdW single point on a slab in our DFT code, with a search for lower electronic states (108 atoms): 44 s on 16 vCPUs (AMD EPYC).", "RPBE single point on a slab in our DFT code, with a search for lower electronic states (108 atoms): 29 s on 16 vCPUs (AMD EPYC).", "rev-vdW-DF2 single point on a slab in our DFT code, with a search for lower electronic states, 2 runs (113 atoms): 114 to 260 s each on 32 vCPUs (AMD EPYC).", "rev-vdW-DF2 force constants of an adsorbate by finite differences in our DFT code (113 atoms): 783 s on 16 vCPUs (AMD EPYC).", "r²SCAN+rVV10 single point on a slab in our DFT code, with a search for lower electronic states, 2 runs (113 atoms): 303 to 525 s each on 32 vCPUs (AMD EPYC).", "optB88-vdW single point on a slab in our DFT code, with a search for lower electronic states, 2 runs (113 atoms): 103 to 287 s each on 32 vCPUs (AMD EPYC, Intel Xeon).", "RPBE single point on a slab in our DFT code, with a search for lower electronic states, 2 runs (113 atoms): 103 to 241 s each on 32 vCPUs (AMD EPYC).", "rev-vdW-DF2 relaxation with a molecule's height held in our DFT code, with the learned potential PET-MAD choosing the steps, 2 runs (113 atoms): 235 to 291 s each on 16 vCPUs (AMD EPYC)."]}